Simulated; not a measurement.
{"formula": "FeTaNbO6", "space_group": "P4_2nm", "property": "a calculation that gave no result", "of": {"calculation": "magnetocrystalline anisotropy", "settings": {"functional": "r2SCAN", "self-consistent": false}}, "method": {"name": "magnetocrystalline anisotropy, for the crystal as relaxed in r²SCAN+U (U = 2.5 eV on Fe)", "program": "dft"}, "notes": ["The remaining notes are on the crystal's structure and ground state.", "In our tests on oxides, the gap in r²SCAN with a U missed measured ones by 0.5 eV on average, and was about as often too wide as too narrow.", "r²SCAN+U can choose the wrong magnetic order, or give one to a crystal that really has none."], "structure": {"cell": {"a": 4.773, "c": 9.19}, "sites": [["Fe", "2a", 0, 0, 0], ["Ta", "2a", 0, 0, 0.3318], ["Nb", "2a", 0, 0, 0.6706], ["O", "4c", 0.1887, 0.1887, 0.5], ["O", "4c", 0.2065, 0.2065, 0.1801], ["O", "4c", 0.2071, 0.2071, 0.821]], "relaxed_in": "r²SCAN+U (U = 2.5 eV on Fe)", "starting_structure": "a calculated one from the Alexandria database"}, "ground_state": {"method": "r²SCAN+U", "program": "dft", "energy_above_hull_meV_per_atom": 12, "magnetic_order": "antiferromagnetic"}, "notes_on_the_results": {"notes": ["The anisotropy is not settled, since the spins' response to spin–orbit coupling comes out unstable. An unstable response may be the method's fault, or the calculated collinear order may be no minimum."]}, "run_times": {"this_calculation": ["r²SCAN single point with force-theorem magnetic anisotropy, stopped by an error, 3 runs (36 atoms, 45 k-points, spin-polarised): 2.5 to 6.7 min each on 16 vCPUs (AMD EPYC), summing to 12 min."]}}